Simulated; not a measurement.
{"formula": "Pt3Ge", "space_group": "I4/mcm", "property": "surface energy and work function", "of": {"face": "(1 1 0)", "termination": "half a plane of Pt, with Pt at 0.46 Å beneath it as cut"}, "method": {"name": "r²SCAN on a slab", "program": "dft", "known_error": "In our r²SCAN tests, work functions were 0.2 eV too low on average and up to 0.7 (37 faces of 16 crystals), and five elements' mean surface energies within 21% of measurement; compounds' are untested."}, "notes": ["The surface stress is rough: in our test on one face of a metal, it went from 0.8 to 1.9 N/m with the mesh and the thickness.", "The cut leaves half of one plane on each side, and a face that ends in a whole plane can have very different values.", "The cut breaks 38.4 Pt–Pt (2.83 to 2.84 Å) and 12.8 Pt–Ge (2.77 Å) bonds per nm², besides 12.8 Pt–Ge (3.13 Å) contacts, for the two new faces together.", "The slab is bare and stoichiometric. A learned potential (PET-OMat) chose its cut and starting positions, from which r²SCAN relaxed it, with its middle held. A reconstruction may have been missed, and no other thickness was tried.", "The values leave out spin–orbit coupling.", "The remaining notes are on the crystal's structure and ground state.", "A real form can lie above another if it is made at high pressure or temperature. DFT can also misrank two forms, as r²SCAN puts rutile above anatase, and hcp Co above bcc."], "caution": "The crystal's structure or ground state is in some doubt; see the notes after the results.", "values": {"surface_energy_J_per_m2": 1.71, "work_function_eV": 5.43, "tensile_surface_stress_averaged_over_directions_N_per_m": 1.7, "outer_atoms_move_out_from_slab_middle_A": {"Pt": -0.43}}, "structure": {"cell": {"a": 5.531, "c": 7.989}, "sites": [["Pt", "4a", 0, 0, 0.25], ["Pt", "8h", 0.1914, 0.6914, 0], ["Ge", "4b", 0, 0.5, 0.25]], "relaxed_in": "r²SCAN", "starting_structure": "a calculated one from the Materials Project", "slab": {"atoms": 48, "thickness_A": 11.7, "surface_cell": {"a": 7.82, "b": 7.99, "gamma": 90.0}}}, "ground_state": {"method": "r²SCAN", "program": "dft", "energy_above_hull_meV_per_atom": 13, "magnetic_order": "none"}, "notes_on_the_results": {"notes": ["Another cut of this face gives 1.74 J/m², as the mean of its two sides.", "The remaining notes are on the crystal's structure and ground state.", "Another structure of this formula, one built by analogy with a form of Pt₃Si, in space group C2/m, lies 11 meV per atom below the crystal.", "Spin–orbit coupling takes the ground state's density of states at the Fermi level from 0.17 to 0.20 per eV per atom."]}, "run_times": {"this_property": ["The learned potential PET-OMat, first guess at the structure, which DFT may not use (8 atoms): 7 s on 4 vCPUs (Intel Xeon).", "The learned potential PET-OMat, screening and relaxations of candidate slabs, 3 runs (at most 112 atoms): from 41 s (1 face) to 3.2 min (12 faces) on 16 vCPUs, summing to 5.0 min.", "r²SCAN relaxation in a fixed cell, 5 runs (cell with vacuum): from 57 s to 3.7 min (both of those: 24 atoms, 49 k-points, 4 steps) on 16 vCPUs, summing to 12 min.", "r²SCAN single point, 6 runs: from 25 s to 68 s (both of those: 24 atoms, 100 k-points, cell with vacuum) on 16 vCPUs (AMD EPYC), summing to 4.4 min.", "r²SCAN single point, 3 runs (8 atoms): from 40 s (1,700 k-points) to 62 s (1,500 k-points) on 4 vCPUs (AMD EPYC), summing to 2.4 min.", "Together these used 6.0 vCPU-hours.", "These runs were for 5 cuts of its faces together."]}}